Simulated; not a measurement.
{"material": "I4/mmm WSi₂(101) on Fddd TiSi₂(010)", "family": "joints between two conductors", "design": {"substrate": "TiSi2", "film": "WSi2", "fit": 1}, "method": "One abrupt interface between two stoichiometric slabs in vacuum, at 0 K, with the film strained to the substrate. Indices are on the axes of each space group's standard setting. Each crystal was relaxed beforehand in r²SCAN+rVV10 in VASP. The learned potential PET-MAD ranked its faces and endings, and with D3 chose the arrangement, and but for magnetic metals and some other magnets set the film's thinning and inner displacements and each slab's far face, which DFT holds as they are. r²SCAN+rVV10 in our DFT code (PAW, 480 eV, dipole correction) relaxed up to 6 Å on each side of the interface, and the same atoms of each slab alone, for up to three pairs of endings. The values are those of the pair with the highest work of separation less the cost of its two cuts, which is the potential's less what the bare slabs gain in DFT.", "check_against_measurements": {"summary": "The works were compared with published values for 30 pairs. The 6 pairs of solid elements, whose values rest on estimated surface energies, were 0.27 J/m² off (root mean square), but the 24 of a metal on a carbide, nitride or boride, mostly measured as liquid drops and then raised by 28% (the median by which the solid metals' calculated surface energies exceed their liquids' measured surface tensions), were 1.3 J/m² too high on average, and their differences hardly beat predicting none (1.15 against 1.26 J/m²). The work functions of 41 faces, nearly all of elements, were 0.31 eV off, and 0.11 eV too low on average. Works between other compounds, and the distance, are unchecked. About a fifth of the library was added after this comparison: most of its magnets, ordered alloys and semimetals, every crystal of over 24 atoms, and those with Pr, Nd or a noble gas.", "properties": {"work of separation": {"bar": "missed, with an error in a change of 1.18 J/m², against a bar of 0.45 and 1.44 for predicting no change", "least_change_taken_as_resolved": "1.45 J/m²"}, "contact potential": {"bar": "missed, with an error in a change of 0.41 eV, against a bar of 0.30 and 0.82 for predicting no change", "least_change_taken_as_resolved": "0.45 eV"}}}, "warnings": ["Nothing tests how far the two crystals would react in time, or whether this interface could be grown. Other faces, endings or oxygen contents can give very different values."], "substrate": {"formula": "TiSi2", "space_group": "Fddd", "lattice_lengths_A": [4.777, 8.226, 8.508], "face": "(010)", "cells_in_the_ending": 1, "outer_planes_before_relaxing": "Si, Ti at 0.7 Å, Si at 1.4 Å, Si at 2.1 Å", "on_the_relaxed_bare_face": "each element's outermost atom lies at a depth of 0.0 Å for Si and 0.6 Å for Ti", "bare_work_function_eV": 4.37}, "film": {"formula": "WSi2", "space_group": "I4/mmm", "lattice_lengths_A": [3.204, 3.204, 7.795], "face": "(101)", "cells_in_the_ending": 1, "outer_planes_before_relaxing": "Si, W at 1.0 Å, Si at 2.0 Å, Si at 3.0 Å", "on_the_relaxed_bare_face": "each element's outermost atom lies at a depth of 0.0 Å for Si and 1.0 Å for W", "note": "The lattice lengths are the unstrained crystal's, and the bare levels the strained film's.", "bare_work_function_eV": 5.16}, "fit": "6 cells of WSi₂(101) on 4 of TiSi₂(010), with [10-1] along [001], in 81.3 Å² and 144 atoms; the film is strained by +1.0% and −0.6% in the plane and +0.1% along its normal", "values": {"work_of_separation_J_per_m2": 2.78, "shortest_distance_across_A": 2.28, "contact_potential_eV": 0.8}, "standard_errors": {}, "definitions": {"work_of_separation_J_per_m2": "The energy to part the interface into two relaxed slabs, with the film still strained.", "shortest_distance_across_A": "The shortest distance between an atom of the substrate and one of the film.", "contact_potential_eV": "The film's work function less the substrate's, on the bare faces that join."}, "search": ["the learned potential PET-MAD, with D3's dispersion, relaxed 32 placings, and has a work of separation of 3.31 J/m² for this one", "TiSi₂ ends, before relaxing and in one cell of its face, in Si, Ti at 0.7 Å, Si at 1.4 Å, Si at 2.1 Å", "WSi₂ ends, before relaxing and in one cell of its face, in Si, W at 1.0 Å, Si at 2.0 Å, Si at 3.0 Å"], "other_endings": [], "bonding": "shortest distance across 2.28 Å (Si–Si, the film's atom first); contacts within 1.17 times their covalent radii and 0.7 Å of both atoms' shortest: Si–Si 6.2 per nm² at 2.28–2.59 Å, Si–Ti 7.4 per nm² at 2.41–2.80 Å, W–Si 7.4 per nm² at 2.55–2.82 Å, W–Ti 2.5 per nm² at 3.12–3.19 Å", "structure": {"cell_A": [[0.0, 8.508, 0.0], [-9.554, 0.0, 0.0], [0.0, 0.0, 38.4]], "symbols": "Si Ti Si Si Ti Si Si Ti Si Si Ti Si Si Ti Si Si Ti Si Si Ti Si Si Ti Si Si Ti Si Si Ti Si Si Ti Si Si Ti Si Si Ti Si Si Ti Si Si Ti Si Si Ti Si Si Ti Si Si Ti Si Si Ti Si Si Ti Si Si Ti Si Si Ti Si Si Ti Si Si Ti Si Si W Si Si W Si Si W Si Si W Si Si W Si Si W Si Si W Si Si W Si Si W Si Si W Si Si W Si Si W Si Si W Si Si W Si Si W Si Si W Si Si W Si Si W Si Si W Si Si W Si Si W Si Si W Si Si W Si Si W Si", "substrate_atoms": 72, "positions_from_the_learned_potential_A": [[-3.59, 6.37, 7.56], [-7.16, 4.25, 8.1], [-5.97, 6.38, 8.84], [-4.78, 4.25, 9.24], [-3.59, 6.38, 10.17], [-7.17, 4.26, 10.85], [-5.98, 6.38, 11.41], [-4.78, 4.26, 12.14], [-3.58, 6.38, 12.87], [-7.17, 4.25, 13.49], [-5.98, 6.39, 14.2], [-4.78, 4.26, 14.88], [-3.58, 6.39, 15.45], [-7.15, 4.25, 16.25], [-1.22, 6.41, 17.01], [-4.67, 4.19, 17.34], [-3.59, 6.36, 18.2], [-6.45, 4.69, 18.76], [-1.2, 2.12, 7.56], [-4.77, 8.51, 8.1], [-3.58, 2.13, 8.84], [-2.39, 0.0, 9.24], [-1.2, 2.13, 10.17], [-4.78, 0.0, 10.85], [-3.59, 2.13, 11.41], [-2.39, 0.0, 12.14], [-1.19, 2.13, 12.87], [-4.78, 0.0, 13.49], [-3.58, 2.13, 14.2], [-2.38, 0.0, 14.94], [-1.19, 2.13, 15.45], [-4.77, 0.01, 16.22], [-8.34, 2.1, 17.07], [-2.36, 8.5, 17.54], [-1.27, 2.23, 18.14], [-4.6, 0.16, 18.74], [-8.37, 6.37, 7.56], [-2.38, 4.25, 8.1], [-1.19, 6.38, 8.84], [-9.55, 4.25, 9.24], [-8.36, 6.38, 10.17], [-2.39, 4.26, 10.85], [-1.2, 6.38, 11.41], [-9.55, 4.26, 12.14], [-8.36, 6.38, 12.87], [-2.39, 4.25, 13.49], [-1.2, 6.39, 14.2], [-9.54, 4.26, 14.87], [-8.37, 6.4, 15.48], [-2.36, 4.28, 16.25], [-5.98, 6.41, 16.93], [-9.49, 4.2, 17.35], [-8.46, 6.33, 18.22], [-1.73, 4.68, 19.08], [-5.98, 2.12, 7.56], [-9.55, 8.51, 8.1], [-8.36, 2.13, 8.84], [-7.16, 0.0, 9.24], [-5.97, 2.13, 10.17], [-0.0, 0.0, 10.85], [-8.36, 2.13, 11.41], [-7.17, 0.0, 12.14], [-5.97, 2.13, 12.87], [-9.55, 0.0, 13.49], [-8.36, 2.12, 14.21], [-7.18, 0.0, 14.96], [-5.97, 2.13, 15.45], [-0.0, 0.02, 16.32], [-3.55, 2.13, 17.05], [-7.15, 8.44, 17.57], [-5.96, 2.12, 18.16], [-9.47, 0.33, 19.11], [-0.0, 4.24, 30.84], [-0.0, 1.78, 29.89], [-1.59, 3.58, 28.99], [-0.0, 5.41, 28.0], [-0.0, 2.97, 26.97], [-1.6, 4.79, 26.01], [-1.6, 2.37, 25.02], [-0.01, 4.19, 24.04], [-0.02, 1.74, 23.04], [-1.59, 3.55, 22.02], [-7.97, 1.16, 21.18], [-9.48, 2.96, 20.11], [-1.59, 8.49, 30.84], [-1.59, 6.03, 29.89], [-3.19, 7.84, 28.99], [-1.6, 1.16, 28.0], [-1.6, 7.23, 26.97], [-3.19, 0.53, 26.01], [-3.18, 6.63, 25.03], [-1.6, 8.44, 24.04], [-1.6, 5.99, 23.03], [-3.14, 7.85, 22.03], [-0.02, 5.41, 21.11], [-1.6, 7.16, 19.99], [-3.19, 4.24, 30.84], [-3.19, 1.78, 29.89], [-4.78, 3.58, 28.99], [-3.19, 5.41, 28.0], [-3.19, 2.97, 26.97], [-4.78, 4.79, 26.01], [-4.77, 2.38, 25.03], [-3.18, 4.18, 24.03], [-3.18, 1.74, 23.02], [-4.71, 3.6, 22.04], [-1.54, 1.12, 21.09], [-3.16, 2.77, 19.95], [-4.78, 8.49, 30.84], [-4.78, 6.03, 29.89], [-6.37, 7.84, 28.99], [-4.78, 1.16, 28.0], [-4.78, 7.23, 26.97], [-6.37, 0.53, 26.01], [-6.37, 6.63, 25.04], [-4.77, 8.45, 24.04], [-4.76, 6.0, 23.07], [-6.36, 7.88, 22.13], [-3.15, 5.39, 21.12], [-4.8, 7.06, 20.33], [-6.37, 4.24, 30.84], [-6.37, 1.78, 29.89], [-7.96, 3.58, 28.99], [-6.37, 5.41, 28.0], [-6.37, 2.97, 26.97], [-7.97, 4.79, 26.01], [-7.97, 2.38, 25.03], [-6.37, 4.19, 24.05], [-6.36, 1.78, 23.08], [-8.03, 3.61, 22.11], [-4.78, 1.15, 21.11], [-6.42, 2.94, 20.4], [-7.96, 8.49, 30.84], [-7.96, 6.03, 29.89], [-0.0, 7.84, 28.99], [-7.96, 1.16, 28.0], [-7.97, 7.23, 26.97], [-0.0, 0.53, 26.01], [-0.01, 6.63, 25.03], [-7.97, 8.45, 24.06], [-7.98, 6.02, 23.08], [-0.04, 7.82, 22.09], [-6.41, 5.41, 21.19], [-7.91, 7.28, 20.34]], "relaxed_positions_A": [[-3.59, 6.37, 7.56], [-7.16, 4.25, 8.1], [-5.97, 6.38, 8.84], [-4.78, 4.25, 9.24], [-3.59, 6.38, 10.17], [-7.17, 4.26, 10.85], [-5.98, 6.38, 11.41], [-4.78, 4.26, 12.14], [-3.58, 6.38, 12.87], [-7.17, 4.25, 13.49], [-5.98, 6.39, 14.22], [-4.77, 4.26, 14.9], [-3.57, 6.39, 15.5], [-7.16, 4.24, 16.29], [-1.21, 6.41, 17.06], [-4.66, 4.22, 17.42], [-3.6, 6.38, 18.25], [-6.5, 4.63, 18.8], [-1.2, 2.12, 7.56], [-4.77, 8.51, 8.1], [-3.58, 2.13, 8.84], [-2.39, 0.0, 9.24], [-1.2, 2.13, 10.17], [-4.78, 0.0, 10.85], [-3.59, 2.13, 11.41], [-2.39, 0.0, 12.14], [-1.19, 2.13, 12.87], [-4.78, 0.0, 13.49], [-3.58, 2.13, 14.23], [-2.38, 0.0, 14.94], [-1.18, 2.13, 15.5], [-4.78, 0.01, 16.24], [-8.35, 2.11, 17.04], [-2.37, 8.51, 17.58], [-1.29, 2.22, 18.18], [-4.55, 0.19, 18.8], [-8.37, 6.37, 7.56], [-2.38, 4.25, 8.1], [-1.19, 6.38, 8.84], [-9.55, 4.25, 9.24], [-8.36, 6.38, 10.17], [-2.39, 4.26, 10.85], [-1.2, 6.38, 11.41], [-9.55, 4.26, 12.14], [-8.36, 6.38, 12.87], [-2.39, 4.25, 13.49], [-1.2, 6.39, 14.21], [-9.54, 4.26, 14.93], [-8.37, 6.4, 15.53], [-2.34, 4.28, 16.33], [-5.98, 6.41, 16.94], [-9.47, 4.22, 17.51], [-8.42, 6.37, 18.25], [-1.85, 4.66, 19.12], [-5.98, 2.12, 7.56], [-9.55, 8.51, 8.1], [-8.36, 2.13, 8.84], [-7.16, 0.0, 9.24], [-5.97, 2.13, 10.17], [-0.0, 0.0, 10.85], [-8.36, 2.13, 11.41], [-7.17, 0.0, 12.14], [-5.97, 2.13, 12.87], [-9.55, 0.0, 13.49], [-8.36, 2.13, 14.21], [-7.17, 0.0, 14.97], [-5.97, 2.14, 15.48], [0.0, 0.02, 16.39], [-3.57, 2.12, 17.01], [-7.12, 8.45, 17.6], [-5.95, 2.13, 18.19], [-9.41, 0.35, 19.15], [-0.02, 4.26, 30.92], [-0.02, 1.79, 29.98], [-1.62, 3.6, 29.08], [-0.02, 5.43, 28.09], [-0.03, 2.99, 27.06], [-1.62, 4.8, 26.1], [-1.62, 2.38, 25.1], [-0.03, 4.2, 24.14], [-0.04, 1.76, 23.12], [-1.61, 3.55, 22.11], [-8.0, 1.16, 21.25], [-9.52, 2.95, 20.19], [-1.62, 8.51, 30.92], [-1.62, 6.05, 29.98], [-3.21, 7.85, 29.08], [-1.62, 1.17, 28.09], [-1.62, 7.24, 27.06], [-3.21, 0.55, 26.1], [-3.21, 6.63, 25.1], [-1.62, 8.45, 24.13], [-1.63, 6.0, 23.1], [-3.17, 7.86, 22.08], [-0.06, 5.39, 21.17], [-1.58, 7.14, 20.04], [-3.21, 4.26, 30.92], [-3.21, 1.79, 29.98], [-4.8, 3.6, 29.08], [-3.21, 5.43, 28.09], [-3.21, 2.99, 27.06], [-4.8, 4.8, 26.1], [-4.79, 2.39, 25.1], [-3.21, 4.2, 24.12], [-3.2, 1.75, 23.09], [-4.75, 3.62, 22.09], [-1.55, 1.13, 21.17], [-3.13, 2.79, 20.09], [-4.8, 8.51, 30.92], [-4.8, 6.05, 29.98], [-6.39, 7.85, 29.08], [-4.8, 1.17, 28.09], [-4.8, 7.24, 27.06], [-6.4, 0.55, 26.1], [-6.39, 6.64, 25.11], [-4.79, 8.46, 24.12], [-4.8, 6.02, 23.13], [-6.38, 7.88, 22.16], [-3.17, 5.4, 21.18], [-4.82, 7.08, 20.38], [-6.39, 4.26, 30.92], [-6.39, 1.79, 29.98], [-7.99, 3.6, 29.08], [-6.39, 5.43, 28.09], [-6.4, 2.99, 27.06], [-7.99, 4.8, 26.1], [-7.99, 2.39, 25.11], [-6.39, 4.21, 24.13], [-6.38, 1.78, 23.15], [-8.05, 3.61, 22.15], [-4.81, 1.15, 21.15], [-6.44, 2.94, 20.45], [-7.98, 8.51, 30.92], [-7.99, 6.05, 29.98], [-0.02, 7.85, 29.08], [-7.99, 1.17, 28.09], [-7.99, 7.24, 27.06], [-0.03, 0.55, 26.1], [-0.04, 6.63, 25.11], [-7.99, 8.46, 24.14], [-8.01, 6.02, 23.15], [-0.06, 7.82, 22.18], [-6.46, 5.42, 21.23], [-7.98, 7.28, 20.43]], "largest_force_eV_per_A": 0.035}, "notes_on_the_results": {"warnings": ["Alone, the slab of TiSi₂ has rearranged, moving an atom of Si by 1.3 Å, much as in the joined cell. Its bare levels are that slab's, and the work is measured against it."]}, "run_times": ["structure search with the learned potential PET-MAD and D3 (144 atoms): 151 s on 16 vCPUs (Intel Xeon).", "r²SCAN+rVV10 relaxation of a slab in our DFT code, 3 runs (72 to 144 atoms): 47 to 204 s each on 16 vCPUs (AMD EPYC).", "r²SCAN+rVV10 single point of a slab in our DFT code, 3 runs (72 to 144 atoms): 44 to 170 s each on 16 vCPUs (AMD EPYC, Intel Xeon)."]}